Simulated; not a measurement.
{"material": "amorphous SiO₂/largely crystalline HfO₂ with an oxide layer of 75% Nd and 25% Dy", "family": "dipole layers between amorphous silica and largely crystalline hafnia", "design": {"dopant": "Dy", "codopant": "Nd", "share": 75}, "added_cations_1e14_per_cm2": {"Dy": 1.81, "Nd": 5.44}, "method": "Learned potentials made this structure. NEP89 quenched the two films, and PET-MAD relaxed them, and then, with every mass set to 25 u, melted the middle of the stack at 5000 K, held it at 3200 K for 4.5 ps, cooled it to 1400 K in 9 ps and then to 100 K, and relaxed it. r²SCAN in our DFT code at 500 eV (PAW, Γ point, dipole correction) then relaxed it for up to 12 steps, towards 0.12 eV/Å. Atoms tagged 0 stayed where the potentials put them, and those tagged 2 moved as one body. The undoped stacks' and crystalline oxides' values were calculated beforehand in our DFT code, with the same PAW files. A threshold shift is the vacuum step of a blank, which is the same stack with a layer of HfO₂, less this stack's. The learned potential is poor for open 4f shells, so it melted Y in place of Dy, and only the DFT relaxation tells the two apart. There Dy is trivalent, with its 4f electrons held in the core, so their levels are left out of the gap. The learned potential is poor for open 4f shells, so it melted La in place of Nd, and only the DFT relaxation tells the two apart. There Nd is trivalent, with its 4f electrons held in the core, so their levels are left out of the gap.", "check_against_measurements": "This method missed its check: for six elements, differences between mean shifts were 0.32 V off, where 0.25 was allowed and predicting no change gives 0.44. That supports a large change's direction, and not its size. The other quantities are unchecked. Measured with Dy alone, in other stacks: about −0.25 V from a 1 nm cap, of which an unknown share reached the interface (Van Elshocht et al., Journal of Vacuum Science and Technology B 27, 209, 2009). No measured shift was compared for Nd.", "limits": "There is no silicon channel, gate metal or fixed charge, and the layer was put at the interface by hand. The potentials have no explicit long-range electrostatics. PET-MAD's energies favour large dipoles more than r²SCAN's do, so it probably exaggerates differences between layers. The slab's free faces can set its gap. The melt's height is fixed by an assumed volume for each oxide, which the added thickness mostly repeats.", "note": "This is one small glass. Its step scatters from glass to glass by 0.6 to 1.2 V, depending on the layer, so only the mean of many is a prediction. A state's shares are as our DFT code divides it among the atoms, and another division would give other shares.", "caution": "Some of these results are doubtful; see the notes after them.", "zero_of_the_shifts": "The blank only adds HfO₂ to HfO₂, which should shift nothing, yet its vacuum step lies 0.26 ± 0.05 V from that of the stack with no layer, for an unknown cause. So the zero of these shifts is unsure by about that much, and those from the blank were mostly more negative than the measured ones.", "threshold_shift_of_all_cells_V": {"mean": -0.584, "standard_error": 0.072, "cells": 128, "mean_from_the_stack_with_no_layer": -0.319}, "r2SCAN": {"vacuum_step_hafnia_less_silica_eV": -1.86, "slab_gap_eV": 3.786, "highest_filled_state_shares": {"O": 0.95, "Si": 0.03, "Hf": 0.0, "Dy": 0.0, "Nd": 0.01}, "lowest_empty_state_shares": {"O": 0.41, "Si": 0.0, "Hf": 0.58, "Dy": 0.0, "Nd": 0.01}, "threshold_shift_V": 0.844, "largest_force_left_eV_per_angstrom": 0.539, "dopants": {"Dy": {"effective_coordination_number": 6.81, "oxygen_bond_angstrom": 2.314, "share_of_its_oxygens_on_Si": 0.0, "share_of_its_oxygens_on_Hf": 0.93}, "Nd": {"effective_coordination_number": 4.9, "oxygen_bond_angstrom": 2.357, "share_of_its_oxygens_on_Si": 0.42, "share_of_its_oxygens_on_Hf": 0.54}}, "Si_O_Si_bridges": 44, "oxygens_on_one_Si": 8, "O_O_bonds": 0}, "structure_from_the_learned_potentials": {"cell_angstrom": [10.5, 10.5, 30.0], "elements": "O Si O O O Si Si Si Si O O Si O O O O Si O O O O O O Si O Si O O O O O Si O O O O Si O O Si O O Si O Si Si O O O Si Si Si Si O Si Si O Si O O O Si Si O O O O O O O O O O Hf O O O Hf Hf Hf O O O Hf O O O O Hf Hf Hf Hf O Hf Hf O O O O O Hf Hf O O O Hf Hf Hf O O O O O O O Hf O O O O O O O Hf O O Hf Hf Hf O O Hf O O O O Hf O O O O O O Hf Dy O O Nd O Nd Dy O Nd O O O Nd O Nd O Nd O O O", "tags": "10011101111111000001100011010111011110101011100001010001110100000111000122221112212121111111212211222121222122221112111221121212211122112211221211111111111111111111", "positions_angstrom": [[2.018, 9.333, 13.067], [4.524, 10.298, 6.136], [1.972, 4.996, 6.682], [3.652, 0.119, 10.209], [1.91, 3.696, 10.921], [6.248, 4.153, 14.209], [3.104, 3.962, 7.252], [0.762, 8.823, 12.254], [6.263, 7.712, 10.583], [0.889, 8.519, 10.648], [9.393, 2.569, 14.075], [4.588, 6.064, 12.484], [2.966, 1.614, 12.162], [5.667, 1.206, 11.581], [4.598, 0.019, 7.774], [3.506, 0.895, 5.473], [0.924, 6.164, 7.147], [7.426, 4.479, 6.529], [9.435, 8.549, 8.846], [1.646, 3.274, 13.588], [8.14, 1.241, 12.165], [1.912, 10.171, 7.078], [0.801, 6.593, 8.716], [9.848, 1.529, 6.48], [3.542, 6.285, 13.695], [9.536, 6.521, 12.488], [3.828, 8.836, 5.912], [7.231, 3.526, 10.98], [4.62, 3.964, 6.585], [0.31, 1.762, 11.663], [3.96, 5.311, 11.181], [10.419, 7.551, 9.728], [3.237, 8.404, 8.43], [6.442, 2.717, 13.47], [7.74, 4.578, 14.803], [5.825, 5.171, 13.033], [4.126, 1.409, 11.065], [7.57, 10.186, 7.729], [9.676, 4.979, 12.968], [2.565, 8.672, 6.956], [9.948, 9.898, 12.397], [9.697, 3.078, 6.887], [6.881, 2.262, 11.968], [8.256, 7.154, 13.202], [9.303, 4.122, 14.315], [2.15, 1.126, 6.356], [9.974, 0.565, 7.793], [9.91, 5.659, 6.763], [6.497, 2.114, 7.116], [3.337, 4.134, 10.265], [7.138, 0.727, 6.546], [9.561, 0.756, 11.513], [8.919, 4.444, 7.235], [8.658, 4.427, 8.853], [4.135, 9.626, 9.059], [7.262, 4.655, 9.747], [5.337, 8.626, 9.601], [1.647, 2.612, 12.129], [6.092, 4.233, 8.731], [5.302, 7.453, 11.948], [2.488, 2.455, 7.252], [8.942, 10.105, 8.611], [6.124, 3.7, 7.188], [1.508, 7.546, 6.473], [8.492, 1.073, 5.701], [6.843, 6.194, 10.165], [9.07, 0.36, 10.042], [9.637, 6.622, 10.836], [3.309, 4.565, 8.717], [6.03, 0.002, 5.6], [0.724, 1.404, 5.623], [4.246, 2.784, 10.238], [3.565, 2.769, 22.709], [5.315, 3.886, 22.991], [0.068, 5.296, 22.509], [5.308, 5.256, 24.459], [1.696, 6.632, 20.724], [7.035, 0.286, 20.368], [7.358, 5.369, 20.348], [7.068, 1.302, 24.1], [7.066, 0.046, 22.518], [0.166, 1.773, 18.726], [1.814, 0.006, 24.472], [2.998, 0.527, 17.005], [7.063, 8.02, 22.701], [3.715, 7.059, 19.301], [1.988, 9.375, 20.918], [8.719, 9.476, 20.836], [1.843, 8.176, 19.367], [3.587, 0.297, 20.447], [0.008, 5.454, 20.269], [5.232, 2.932, 19.377], [3.554, 5.296, 22.509], [1.862, 2.849, 18.937], [8.819, 3.884, 22.993], [8.812, 5.259, 24.46], [1.866, 1.408, 20.523], [6.644, 6.912, 19.213], [8.821, 0.007, 24.47], [5.316, 0.007, 24.473], [5.313, 9.137, 23.0], [3.354, 5.417, 20.438], [3.562, 0.045, 22.516], [2.175, 2.39, 16.801], [0.068, 2.769, 22.711], [3.559, 6.548, 24.094], [1.816, 3.887, 22.997], [10.484, 0.437, 20.35], [0.067, 0.047, 22.512], [0.062, 8.021, 22.704], [5.319, 2.449, 24.52], [1.808, 7.7, 24.524], [0.223, 9.497, 18.994], [5.304, 4.43, 20.866], [5.262, 1.515, 20.846], [3.567, 1.3, 24.1], [6.658, 1.62, 18.727], [0.297, 7.013, 18.757], [8.892, 4.071, 20.828], [1.818, 2.449, 24.527], [5.313, 7.697, 24.522], [8.905, 6.67, 20.671], [8.704, 1.423, 20.374], [7.06, 6.55, 24.089], [1.77, 4.083, 20.799], [7.058, 5.295, 22.505], [5.255, 8.297, 18.748], [8.814, 9.137, 22.996], [0.068, 1.298, 24.1], [3.367, 9.566, 18.61], [0.767, 4.486, 18.459], [10.386, 5.901, 17.068], [7.07, 2.77, 22.706], [8.809, 7.699, 24.521], [5.246, 9.389, 20.712], [3.608, 4.15, 18.875], [1.811, 9.137, 22.997], [3.561, 8.02, 22.71], [3.717, 1.591, 18.747], [6.662, 4.194, 18.713], [1.812, 5.257, 24.471], [8.817, 2.45, 24.527], [5.401, 7.783, 16.869], [0.061, 6.551, 24.094], [8.827, 8.142, 19.027], [8.259, 10.144, 15.101], [8.535, 1.867, 16.759], [6.861, 5.892, 16.884], [1.695, 6.426, 16.156], [7.405, 9.154, 13.181], [8.694, 2.861, 18.652], [1.628, 9.941, 16.116], [10.13, 0.996, 15.479], [4.5, 0.168, 15.9], [6.986, 9.55, 18.65], [8.889, 5.177, 18.492], [6.764, 0.428, 16.597], [7.44, 8.69, 11.019], [2.609, 4.362, 15.295], [0.33, 7.423, 13.004], [2.699, 8.201, 14.922], [10.246, 4.55, 15.572], [5.227, 4.24, 15.449], [8.831, 7.147, 16.812]]}, "structure_after_r2SCAN": {"cell_angstrom": [10.5, 10.5, 30.0], "elements": "O Si O O O Si Si Si Si O O Si O O O O Si O O O O O O Si O Si O O O O O Si O O O O Si O O Si O O Si O Si Si O O O Si Si Si Si O Si Si O Si O O O Si Si O O O O O O O O O O Hf O O O Hf Hf Hf O O O Hf O O O O Hf Hf Hf Hf O Hf Hf O O O O O Hf Hf O O O Hf Hf Hf O O O O O O O Hf O O O O O O O Hf O O Hf Hf Hf O O Hf O O O O Hf O O O O O O Hf Dy O O Nd O Nd Dy O Nd O O O Nd O Nd O Nd O O O", "tags": "10011101111111000001100011010111011110101011100001010001110100000111000122221112212121111111212211222121222122221112111221121212211122112211221211111111111111111111", "positions_angstrom": [[2.085, 9.319, 12.918], [4.524, 10.298, 6.136], [1.972, 4.996, 6.682], [3.654, 0.157, 10.182], [1.839, 3.602, 10.718], [6.27, 4.166, 14.123], [3.104, 3.962, 7.252], [0.805, 8.793, 12.179], [6.247, 7.737, 10.636], [0.914, 8.536, 10.575], [9.548, 2.663, 13.96], [4.481, 6.092, 12.458], [2.948, 1.64, 12.146], [5.665, 1.206, 11.593], [4.598, 0.019, 7.774], [3.506, 0.895, 5.473], [0.924, 6.164, 7.147], [7.426, 4.479, 6.529], [9.435, 8.549, 8.846], [1.646, 3.49, 13.353], [8.162, 1.219, 12.182], [1.912, 10.171, 7.078], [0.801, 6.593, 8.716], [9.848, 1.529, 6.48], [3.507, 6.418, 13.716], [9.521, 6.515, 12.331], [3.828, 8.836, 5.912], [7.233, 3.512, 10.989], [4.62, 3.964, 6.585], [0.32, 1.72, 11.6], [3.761, 5.358, 11.202], [10.434, 7.576, 9.679], [3.237, 8.404, 8.43], [6.486, 2.671, 13.497], [7.768, 4.722, 14.53], [5.649, 5.077, 12.958], [4.128, 1.428, 11.066], [7.57, 10.186, 7.729], [9.627, 4.926, 12.62], [2.565, 8.672, 6.956], [9.958, 9.853, 12.358], [9.697, 3.078, 6.887], [6.896, 2.23, 11.951], [8.296, 7.101, 13.169], [9.311, 4.216, 14.056], [2.15, 1.126, 6.356], [9.974, 0.565, 7.793], [9.91, 5.659, 6.763], [6.497, 2.114, 7.116], [3.3, 4.132, 10.248], [7.138, 0.727, 6.546], [9.57, 0.735, 11.493], [8.919, 4.444, 7.235], [8.658, 4.427, 8.853], [4.135, 9.626, 9.059], [7.259, 4.666, 9.752], [5.336, 8.636, 9.619], [1.625, 2.626, 12.015], [6.092, 4.233, 8.731], [5.249, 7.438, 11.953], [2.488, 2.455, 7.252], [8.942, 10.105, 8.611], [6.124, 3.7, 7.188], [1.508, 7.546, 6.473], [8.492, 1.073, 5.701], [6.826, 6.199, 10.198], [9.033, 0.364, 10.036], [9.574, 6.673, 10.713], [3.309, 4.565, 8.717], [6.03, 0.002, 5.6], [0.724, 1.404, 5.623], [4.289, 2.838, 10.296], [3.191, 3.364, 22.114], [4.941, 4.481, 22.395], [-0.306, 5.891, 21.913], [4.934, 5.852, 23.864], [1.343, 7.219, 20.119], [6.675, 0.855, 19.759], [6.982, 6.011, 19.792], [6.694, 1.898, 23.504], [6.692, 0.641, 21.922], [-0.202, 2.22, 18.087], [1.44, 0.601, 23.876], [2.806, 1.012, 16.475], [6.688, 8.615, 22.105], [3.39, 7.651, 18.757], [1.577, 9.944, 20.293], [8.342, 10.036, 20.199], [1.487, 8.725, 18.74], [3.255, 0.848, 19.87], [-0.364, 6.069, 19.726], [4.874, 3.502, 18.807], [3.179, 5.892, 21.913], [1.476, 3.361, 18.4], [8.445, 4.479, 22.398], [8.438, 5.854, 23.865], [1.488, 1.958, 19.93], [6.294, 7.512, 18.586], [8.446, 0.602, 23.874], [4.942, 0.602, 23.878], [4.939, 9.732, 22.405], [2.997, 5.99, 19.835], [3.188, 0.64, 21.921], [1.807, 2.825, 16.329], [-0.306, 3.364, 22.116], [3.185, 7.143, 23.498], [1.442, 4.482, 22.401], [10.105, 0.934, 19.752], [-0.307, 0.642, 21.917], [-0.313, 8.616, 22.108], [4.945, 3.044, 23.924], [1.434, 8.295, 23.928], [-0.18, 10.04, 18.335], [4.9, 5.023, 20.278], [4.9, 2.11, 20.29], [3.192, 1.895, 23.504], [6.32, 2.216, 18.196], [-0.088, 7.559, 18.183], [8.514, 4.702, 20.264], [1.444, 3.044, 23.932], [4.939, 8.292, 23.926], [8.53, 7.295, 20.07], [8.377, 1.99, 19.835], [6.686, 7.145, 23.494], [1.423, 4.664, 20.23], [6.684, 5.89, 21.909], [4.918, 8.878, 18.047], [8.439, 9.732, 22.401], [-0.307, 1.893, 23.505], [3.069, 10.106, 18.068], [0.208, 4.92, 18.002], [10.038, 6.457, 16.516], [6.695, 3.366, 22.111], [8.435, 8.294, 23.925], [4.904, 9.968, 20.115], [3.196, 4.702, 18.257], [1.437, 9.732, 22.402], [3.187, 8.615, 22.114], [3.394, 2.132, 18.206], [6.33, 4.773, 18.233], [1.438, 5.852, 23.875], [8.442, 3.045, 23.931], [4.878, 8.028, 16.239], [-0.313, 7.146, 23.498], [8.426, 8.701, 18.346], [8.115, 10.575, 15.141], [8.232, 2.649, 16.318], [6.566, 6.258, 16.415], [1.474, 6.966, 15.933], [7.722, 9.184, 13.272], [8.403, 3.52, 18.199], [1.461, 10.293, 15.83], [9.968, 1.326, 15.703], [4.312, 0.424, 15.473], [6.573, 10.15, 17.969], [8.45, 5.848, 17.889], [6.495, 1.308, 15.989], [7.392, 8.73, 11.11], [2.195, 4.802, 15.004], [0.329, 7.38, 12.868], [2.835, 8.514, 14.858], [10.291, 4.944, 15.159], [5.373, 4.206, 15.456], [8.479, 7.634, 16.107]]}, "notes_on_the_results": {"known_limit": "Where our DFT code holds a lanthanide's 4f shell in the core, it uses pslibrary's PAW files with an added f projector. That projector was set by agreement with VASP, so a repeat in VASP isn't wholly independent. "}, "run_times": ["melt and quench of 2 cells with the learned potential PET-MAD, 64 runs (164 atoms): 2,217 to 6,336 s each on 4 vCPUs (AMD EPYC, Intel Xeon).", "r²SCAN relaxation in our DFT code, 128 runs (164 atoms): 153 to 1,060 s each on 16 vCPUs (AMD EPYC, Intel Xeon).", "HSE06 single point in our DFT code, 4 runs (164 atoms): 430 to 1,171 s each on 16 vCPUs (AMD EPYC, Intel Xeon)."]}